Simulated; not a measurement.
{"formula": "YAl3N4", "space_group": "Cm", "property": "a dopant's or impurity's charge states, levels and formation energy", "of": {"defect": "Pd on Al's site", "site": ["Al", "2a", 0.7508, 0, 0.414]}, "series": ["Guests on Al's site in YAl3N4 (Cm)", "Pd on Al's site in different crystals"], "results": {"r²SCAN": {"method": {"name": "r²SCAN supercell at one k-point, searched from several starting structures in PBEsol, corrected for its size, and set against HSE06's band edges, with the energies of the states that are stable or nearly so from a larger supercell of 144 atoms", "program": "VASP 6.6.1 for the supercells and the alignment of the band edges, and our DFT code for the host's permittivities, gap in HSE06 and competing phases, with our own scripts for the search, the relaxations and the size correction", "known_error": "As it's run here, against 33 measured levels of 4d and 5d metals on a site (21 in Si or Ge), this method was 0.18 eV off on average, or 14% of the gap (35% at worst), and mostly too high, where guessing mid-gap is 26% off. Any that it didn't find in the gap (5) count as at its edge. That passed our mark. The tests of the method as it's run here weren't blind: the calculation, and our rules for which values count, were refined after results on those cases had been seen, though nothing was fitted to them. Formation energies were checked only for 8 interstitial 3d metals in Si, and were 0.43 eV (16%) from measured ones on average, and mostly too low.", "formation_energies": "They are VASP's, all lowered by 0.01 eV, which is our DFT code's difference from it on single points at a charge of 0, each with its own elements. That is because VASP's PAW files here are lighter."}, "values": {"host_band_gap_in_HSE06_eV": 3.71, "stable_charges": [3, 2, 1, 0, -1, -2, -3], "further_charges_may_be_stable": true, "transition_levels": [{"charges": "+3/+2", "above_valence_band_eV": 0.55, "below_conduction_band_eV": 3.17}, {"charges": "+2/+1", "above_valence_band_eV": 0.91, "below_conduction_band_eV": 2.8}, {"charges": "+1/0", "above_valence_band_eV": 1.0, "below_conduction_band_eV": 2.71}, {"charges": "0/-1", "above_valence_band_eV": 1.93, "below_conduction_band_eV": 1.78}, {"charges": "-1/-2", "above_valence_band_eV": 2.55, "below_conduction_band_eV": 1.16}, {"charges": "-2/-3", "above_valence_band_eV": 3.28, "below_conduction_band_eV": 0.43}], "formation_energy_with_fermi_level_at_valence_band_top_eV": {"+3": 1.46, "+2": 2.0, "+1": 2.91, "0": 3.91, "-1": 5.84, "-2": 8.38, "-3": 11.67}, "formation_energy_with_fermi_level_in_mid_gap_eV": 3.91, "growth_for_these_energies": {"favours_the_defect": "most", "chemical_potentials_from_elements_at_0_K_eV": {"Pd": -0.22, "Al": -2.23}, "in_equilibrium_with": ["the phases into which the crystal would decompose, in its place", "N₂ gas at 1000 K and 1 bar", "solid YPd₃ from the Materials Project", "solid AlN from the Materials Project", "solid YN from the Materials Project"]}, "unpaired_electrons": {"+3": 0, "+2": 1, "+1": null, "0": 1, "-1": null, "-2": 1, "-3": 0}, "capture_of_a_carrier": {"charge_before": -1, "captures": "hole", "zero_phonon_line_eV": 1.93, "relaxation_energy_eV": 0.53, "mean_phonon_energy_meV": 57, "huang_rhys_factor": 9.3, "classical_barrier_to_nonradiative_capture_eV": 0.92, "emission_peak_if_radiative_eV": 1.4, "emission_width_at_300_K_eV": 0.46}}, "bader_charges": {"method": "Bader's partition of r²SCAN's density in our DFT code, on VASP's structures and spins, in units of e. They are usually much smaller than formal charges.", "by_the_cell's_charge": {"+3": {"guest": 0.45, "atom_that_it_replaces": 2.48, "nearest_neighbours": [{"element": "N", "count": 3, "mean_charge": -1.5, "in_the_perfect_crystal": -2.33}]}, "+2": {"guest": 0.35, "atom_that_it_replaces": 2.48, "nearest_neighbours": [{"element": "N", "count": 3, "mean_charge": -1.61, "in_the_perfect_crystal": -2.37}]}, "+1": {"guest": 0.77, "atom_that_it_replaces": 2.48, "nearest_neighbours": [{"element": "N", "count": 4, "mean_charge": -1.84, "in_the_perfect_crystal": -2.36}]}, "0": {"guest": 0.61, "atom_that_it_replaces": 2.48, "nearest_neighbours": [{"element": "N", "count": 4, "mean_charge": -1.95, "in_the_perfect_crystal": -2.36}]}, "−1": {"guest": 0.45, "atom_that_it_replaces": 2.48, "nearest_neighbours": [{"element": "N", "count": 4, "mean_charge": -2.05, "in_the_perfect_crystal": -2.36}]}, "−2": {"guest": 0.1, "atom_that_it_replaces": 2.48, "nearest_neighbours": [{"element": "N", "count": 3, "mean_charge": -2.05, "in_the_perfect_crystal": -2.33}]}, "−3": {"guest": -0.36, "atom_that_it_replaces": 2.48, "nearest_neighbours": [{"element": "Al", "count": 1, "mean_charge": 2.46, "in_the_perfect_crystal": 2.48}, {"element": "N", "count": 3, "mean_charge": -2.1, "in_the_perfect_crystal": -2.33}]}}}, "second_code": {"method": "Our DFT code repeated the stable states in r²SCAN as single points on VASP's structures and spins, with its own PAW files and its own energies of the elements. It then searched each for a lower electronic state, with the spin free and the atoms held. The structures, the band edges, any change in a larger supercell and any hydrogen-like estimate are taken from the first calculation, so those aren't checked.", "levels_above_valence_band": {"(+3/+2)": {"VASP_eV": 0.55, "dft_eV": 0.6, "difference_as_percent_of_the_gap": 1.5}, "(+2/+1)": {"VASP_eV": 0.91, "dft_eV": 0.95, "difference_as_percent_of_the_gap": 1.1}, "(+1/0)": {"VASP_eV": 1.0, "dft_eV": 1.0, "difference_as_percent_of_the_gap": 0.0}, "(0/−1)": {"VASP_eV": 1.93, "dft_eV": 1.92, "difference_as_percent_of_the_gap": -0.3}, "(−1/−2)": {"VASP_eV": 2.55, "dft_eV": 2.54, "difference_as_percent_of_the_gap": -0.3}, "(−2/−3)": {"VASP_eV": 3.28, "dft_eV": 3.28, "difference_as_percent_of_the_gap": -0.1}}, "formation_energy_from_the_elements_in_mid_gap": {"VASP_eV": 5.93, "dft_eV": 5.92, "difference_as_percent": -0.2}, "search_by_charge": {"+3": "It found no state more than 0.05 eV lower.", "+2": "It found no state more than 0.05 eV lower.", "+1": "It found no state more than 0.05 eV lower.", "0": "It found no state more than 0.05 eV lower.", "−1": "It found no state more than 0.05 eV lower.", "−2": "It found no state more than 0.05 eV lower.", "−3": "It found no state more than 0.05 eV lower."}}, "g0w0": {"method": "Our DFT code ran G₀W₀ from r²SCAN, without spin–orbit coupling, on the host's own cell, with a k-mesh of 4×3×4, and on the defect's closed shells, with the supercell's 72 sites and one k-point. A closed shell's quasiparticle gives the level with the atoms held, and our own code corrects that for the cell's size, taking its charge as a point. VASP's energy of the relaxation that follows is added where an electron leaves, and subtracted where one arrives. A level that takes several electrons at once is the mean of its steps. These levels weren't converged in the cell's size or checked against measurements, and a d or f level can depend strongly on the functional from which G₀W₀ starts.", "host's_gap_eV": 4.09, "levels": {"(+3/+2)": {"r²SCAN's_level_as_percent_of_HSE06's_gap": 15, "G₀W₀'s_level_above_its_valence_band_eV": 0.51, "as_percent_of_its_gap": 13, "steps": [{"from_charge": 3, "to_charge": 2, "G₀W₀'s_level_with_the_atoms_held_eV": 1.16, "r²SCAN's_relaxation_energy_eV": 0.81, "change_in_a_larger_supercell_eV": 0.16}]}, "(−2/−3)": {"r²SCAN's_level_as_percent_of_HSE06's_gap": 89, "G₀W₀'s_level_above_its_valence_band_eV": 3.34, "as_percent_of_its_gap": 82, "steps": [{"from_charge": -3, "to_charge": -2, "G₀W₀'s_level_with_the_atoms_held_eV": 2.61, "r²SCAN's_relaxation_energy_eV": 0.71, "change_in_a_larger_supercell_eV": 0.02}]}}}}, "HSE06": {"method": {"name": "HSE06 supercell at one k-point, with the atoms relaxed from where r²SCAN left them after a search in PBEsol, and corrected for its size, with r²SCAN's changes of energy in a larger supercell of 144 atoms", "program": "Our DFT code, after the semilocal runs in VASP 6.6.1, with our own scripts for the search, the relaxations and the size correction", "known_error": "As it's run here, against 33 measured levels of 4d and 5d metals on a site (21 in Si or Ge), this method was 0.12 eV off on average, or 10% of the gap (32% at worst), and mostly too high, where guessing mid-gap is 26% off. Any that it didn't find in the gap (6) count as at its edge. That passed our mark. The tests of the method as it's run here weren't blind: the calculation, and our rules for which values count, were refined after results on those cases had been seen, though nothing was fitted to them."}, "values": {"host_band_gap_eV": 3.73, "stable_charges": [3, 2, 0, -1, -2, -3], "further_charges_may_be_stable": true, "transition_levels": [{"charges": "+3/+2", "above_valence_band_eV": 0.58, "below_conduction_band_eV": 3.15}, {"charges": "+2/0", "above_valence_band_eV": 0.92, "below_conduction_band_eV": 2.81}, {"charges": "0/-1", "above_valence_band_eV": 1.71, "below_conduction_band_eV": 2.02}, {"charges": "-1/-2", "above_valence_band_eV": 2.38, "below_conduction_band_eV": 1.35}, {"charges": "-2/-3", "above_valence_band_eV": 3.27, "below_conduction_band_eV": 0.46}], "capture_of_a_carrier": {"charge_before": 0, "captures": "electron", "zero_phonon_line_eV": 2.02, "relaxation_energy_eV": 0.69, "mean_phonon_energy_meV": 72, "huang_rhys_factor": 9.6, "classical_barrier_to_nonradiative_capture_eV": 0.63, "emission_peak_if_radiative_eV": 1.32, "emission_width_at_300_K_eV": 0.56}}}, "DD-RSH-CAM": {"method": {"name": "DD-RSH-CAM supercell at one k-point, with the atoms relaxed from where r²SCAN left them after a search in PBEsol, and corrected for its size, with r²SCAN's changes of energy in a larger supercell of 144 atoms", "program": "Our DFT code, after the semilocal runs in VASP 6.6.1, with our own scripts for the search, the relaxations and the size correction", "known_error": "As it's run here, against 31 measured levels of 4d and 5d metals on a site (21 in Si or Ge), this method was 0.17 eV off on average, or 13% of the gap (32% at worst), and mostly too high, where guessing mid-gap is 25% off. Any that it didn't find in the gap (6) count as at its edge. That passed our mark. It gave no value for 2 more. The tests of the method as it's run here weren't blind: the calculation, and our rules for which values count, were refined after results on those cases had been seen, though nothing was fitted to them."}, "values": {"host_band_gap_eV": 4.26, "stable_charges": [3, 2, 0, -1, -2, -3], "further_charges_may_be_stable": true, "transition_levels": [{"charges": "+3/+2", "above_valence_band_eV": 1.15, "below_conduction_band_eV": 3.11}, {"charges": "+2/0", "above_valence_band_eV": 1.34, "below_conduction_band_eV": 2.92}, {"charges": "0/-1", "above_valence_band_eV": 1.93, "below_conduction_band_eV": 2.33}, {"charges": "-1/-2", "above_valence_band_eV": 2.88, "below_conduction_band_eV": 1.38}, {"charges": "-2/-3", "above_valence_band_eV": 3.88, "below_conduction_band_eV": 0.38}], "capture_of_a_carrier": {"charge_before": 0, "captures": "electron", "zero_phonon_line_eV": 2.33, "relaxation_energy_eV": 0.68, "mean_phonon_energy_meV": 75, "huang_rhys_factor": 9.2, "classical_barrier_to_nonradiative_capture_eV": 0.99, "emission_peak_if_radiative_eV": 1.65, "emission_width_at_300_K_eV": 0.56}}}}, "formation_energy_from_the_elements_in_mid_gap": {"about": "The guest comes from its element at 0 K, and any atom that it replaces returns to its own, so no compound limits their chemical potentials. The Fermi level is in the middle of HSE06's gap, and each method has its own lowest charge there. The elements have r²SCAN's structures and magnetic orders in each method, but for weak moments and moves worth under 0.05 eV, and any change that r²SCAN found in a larger supercell is added in each. Unless it's noted otherwise, the r²SCAN and rev-vdW-DF2 values are VASP's, shifted by our DFT code's difference from it on single points in r²SCAN. The HSE06 value comes from the same code and supercells as its levels, with no dispersion forces. The rev-vdW-DF2 value comes from single points in VASP on r²SCAN's structures and spins, at each charge within 0.5 eV of the lowest in r²SCAN. HSE06's and rev-vdW-DF2's formation energies haven't been checked against measurements. The charge in mid-gap is 0 in r²SCAN, −1 in HSE06, 0 in rev-vdW-DF2. HSE06's value rests on elemental Pd, and a hybrid is poorly suited to a metal with partly filled d bands.", "r²SCAN": {"program": "VASP, shifted towards our DFT code", "charge": 0, "energy_eV": 5.92}, "HSE06": {"program": "our DFT code", "charge": -1, "energy_eV": 5.75, "by_charge_with_fermi_level_at_valence_band_top_eV": {"+3": 3.49, "+2": 4.07, "0": 5.9, "−1": 7.61, "−2": 10.0, "−3": 13.26}}, "rev-vdW-DF2": {"program": "VASP, shifted towards our DFT code", "charge": 0, "energy_eV": 5.74}, "agreement": {"on_the_sign": "they agree", "spread_eV": 0.18, "spread_as_percent_of_the_mean_size": 3}}, "explaining_quantities": {"about": "These are for the first supercell, and the charges that came out stable, except those whose energy is only an estimate. Each functional relaxes from the last one's structure, and stops once it's predicted to gain under 8 meV more (16 in r²SCAN, after its first step), so distances may be a few hundredths of an Å off its own minimum, or still the last one's. One k-point can split bonds that should be equal, by as much as 6% for a soft centre in a narrow gap, and so a splitting of that size doesn't show a real distortion. A guest's move off its site may be false too. Orbitals are Kohn–Sham ones at the supercell's one k-point, which misses the band edges, and count from that functional's own valence-band top with no correction for the cell's charge, so they aren't transition levels. The nearest atoms needn't all be bonded.", "host_band_edges_on_r²SCAN's_structure_with_the_mean_potentials_aligned": {"r²SCAN": {"valence_band_top_eV": 0.0, "conduction_band_bottom_eV": 2.99}, "HSE06": {"valence_band_top_eV": -0.67, "conduction_band_bottom_eV": 3.04}}, "host_static_permittivity_in_r²SCAN_principal_values": [9.7, 9.8, 11.6], "r²SCAN": {"moments_and_shares": "within VASP's atomic spheres", "nearest_atoms_of_the_replaced_atom_Å": {"N": [1.86, 1.95, 2.0, 2.0]}, "by_charge": {"+3": {"nearest_atoms_Å": {"N": [1.82, 2.01, 2.1, 2.75]}, "guest_off_its_site_Å": 0.6, "largest_move_of_a_host_atom_Å": 1.8, "the_cell's_moment_μB": 0, "highest_filled_orbital": {"eV": -0.08, "percent_on_the_guest": 7}, "lowest_empty_orbital": {"eV": 1.0, "percent_on_the_guest": 31}}, "+2": {"nearest_atoms_Å": {"N": [1.94, 2.05, 2.05, 2.76]}, "guest_off_its_site_Å": 0.79, "largest_move_of_a_host_atom_Å": 1.23, "the_cell's_moment_μB": 1, "moment_on_the_guest_μB": 0.2, "highest_filled_orbital": {"eV": 0.27, "percent_on_the_guest": 36}, "lowest_empty_orbital": {"eV": 1.3, "percent_on_the_guest": 30}}, "+1": {"is_settled": false, "nearest_atoms_Å": {"N": [1.95, 2.11, 2.21, 2.22]}, "guest_off_its_site_Å": 0.21, "largest_move_of_a_host_atom_Å": 0.25, "the_cell's_moment_μB": 2, "moment_on_the_guest_μB": 0.69, "highest_filled_orbital": {"eV": 0.11, "percent_on_the_guest": 29}, "lowest_empty_orbital": {"eV": 0.61, "percent_on_the_guest": 48}}, "0": {"nearest_atoms_Å": {"N": [1.98, 2.12, 2.3, 2.31]}, "guest_off_its_site_Å": 0.21, "largest_move_of_a_host_atom_Å": 0.33, "the_cell's_moment_μB": 1, "moment_on_the_guest_μB": 0.41, "highest_filled_orbital": {"eV": 0.44, "percent_on_the_guest": 37}, "lowest_empty_orbital": {"eV": 1.25, "percent_on_the_guest": 50}}, "-1": {"is_settled": false, "nearest_atoms_Å": {"N": [2.07, 2.26, 2.29, 2.3]}, "guest_off_its_site_Å": 0.03, "largest_move_of_a_host_atom_Å": 0.34, "the_cell's_moment_μB": 2, "moment_on_the_guest_μB": 0.96, "highest_filled_orbital": {"eV": 0.83, "percent_on_the_guest": 43}, "lowest_empty_orbital": {"percent_on_the_guest": 59}}, "-2": {"nearest_atoms_Å": {"N": [2.15, 2.16, 2.16], "Al": [2.74]}, "guest_off_its_site_Å": 0.59, "largest_move_of_a_host_atom_Å": 0.46, "the_cell's_moment_μB": 1, "highest_filled_orbital": {"eV": 1.19, "percent_on_the_guest": 47}, "lowest_empty_orbital": {"eV": 2.06, "percent_on_the_guest": 56}}, "-3": {"nearest_atoms_Å": {"N": [2.14, 2.18, 2.4], "Al": [2.57]}, "guest_off_its_site_Å": 0.8, "largest_move_of_a_host_atom_Å": 0.56, "the_cell's_moment_μB": 0, "highest_filled_orbital": {"eV": 1.45, "percent_on_the_guest": 49}, "lowest_empty_orbital": {"eV": 3.85, "percent_on_the_guest": 4}}}}, "HSE06": {"moments_and_shares": "Hirshfeld's and Voronoi's, in our DFT code", "nearest_atoms_of_the_replaced_atom_Å": {"N": [1.86, 1.95, 2.0, 2.0]}, "by_charge": {"+3": {"nearest_atoms_Å": {"N": [1.82, 2.01, 2.1, 2.72]}, "guest_off_its_site_Å": 0.62, "largest_move_of_a_host_atom_Å": 1.8, "the_cell's_moment_μB": 0, "highest_filled_orbital": {"eV": 0.08, "percent_on_the_guest": 18}, "lowest_empty_orbital": {"eV": 1.94, "percent_on_the_guest": 17}}, "+2": {"nearest_atoms_Å": {"N": [1.92, 2.03, 2.04, 2.75]}, "guest_off_its_site_Å": 0.8, "largest_move_of_a_host_atom_Å": 1.25, "the_cell's_moment_μB": 1, "moment_on_the_guest_μB": 0.17, "highest_filled_orbital": {"eV": 0.19, "percent_on_the_guest": 22}, "lowest_empty_orbital": {"eV": 2.24, "percent_on_the_guest": 18}}, "0": {"nearest_atoms_Å": {"N": [1.96, 2.1, 2.27, 2.28]}, "guest_off_its_site_Å": 0.2, "largest_move_of_a_host_atom_Å": 0.3, "the_cell's_moment_μB": 1, "moment_on_the_guest_μB": 0.45, "highest_filled_orbital": {"eV": 0.41, "percent_on_the_guest": 29}, "lowest_empty_orbital": {"eV": 2.19, "percent_on_the_guest": 40}}, "-1": {"nearest_atoms_Å": {"N": [2.08, 2.24, 2.26, 2.27]}, "guest_off_its_site_Å": 0.05, "largest_move_of_a_host_atom_Å": 0.32, "the_cell's_moment_μB": 2, "moment_on_the_guest_μB": 1.07, "highest_filled_orbital": {"eV": 0.81, "percent_on_the_guest": 28}, "lowest_empty_orbital": {"eV": 2.62, "percent_on_the_guest": 51}}, "-2": {"nearest_atoms_Å": {"N": [2.15, 2.15, 2.16], "Al": [2.79]}, "guest_off_its_site_Å": 0.53, "largest_move_of_a_host_atom_Å": 0.43, "the_cell's_moment_μB": 1, "moment_on_the_guest_μB": 0.56, "highest_filled_orbital": {"eV": 1.28, "percent_on_the_guest": 34}, "lowest_empty_orbital": {"eV": 3.2, "percent_on_the_guest": 46}}, "-3": {"nearest_atoms_Å": {"N": [2.12, 2.16, 2.42], "Al": [2.58]}, "guest_off_its_site_Å": 0.79, "largest_move_of_a_host_atom_Å": 0.53, "the_cell's_moment_μB": 0, "highest_filled_orbital": {"eV": 1.69, "percent_on_the_guest": 38}, "lowest_empty_orbital": {"eV": 4.62, "percent_on_the_guest": 2}}}}, "DD-RSH-CAM": {"moments_and_shares": "Hirshfeld's and Voronoi's, in our DFT code", "nearest_atoms_of_the_replaced_atom_Å": {"N": [1.86, 1.95, 2.0, 2.0]}, "by_charge": {"+3": {"nearest_atoms_Å": {"N": [1.83, 2.02, 2.13, 2.71]}, "guest_off_its_site_Å": 0.66, "largest_move_of_a_host_atom_Å": 1.81, "the_cell's_moment_μB": 0, "highest_filled_orbital": {"eV": 0.24, "percent_on_the_guest": 19}, "lowest_empty_orbital": {"eV": 2.7, "percent_on_the_guest": 11}}, "+2": {"nearest_atoms_Å": {"N": [1.94, 2.04, 2.04, 2.77]}, "guest_off_its_site_Å": 0.84, "largest_move_of_a_host_atom_Å": 1.28, "the_cell's_moment_μB": 1, "moment_on_the_guest_μB": 0.07, "highest_filled_orbital": {"eV": 0.06, "percent_on_the_guest": 18}, "lowest_empty_orbital": {"eV": 3.19, "percent_on_the_guest": 19}}, "0": {"nearest_atoms_Å": {"N": [1.96, 2.12, 2.27, 2.28]}, "guest_off_its_site_Å": 0.18, "largest_move_of_a_host_atom_Å": 0.29, "the_cell's_moment_μB": 1, "moment_on_the_guest_μB": 0.53, "highest_filled_orbital": {"eV": 0.38, "percent_on_the_guest": 23}, "lowest_empty_orbital": {"eV": 2.99, "percent_on_the_guest": 34}}, "-1": {"nearest_atoms_Å": {"N": [2.11, 2.26, 2.27, 2.27]}, "guest_off_its_site_Å": 0.08, "largest_move_of_a_host_atom_Å": 0.33, "the_cell's_moment_μB": 2, "moment_on_the_guest_μB": 1.2, "highest_filled_orbital": {"eV": 0.65, "percent_on_the_guest": 26}, "lowest_empty_orbital": {"eV": 3.64, "percent_on_the_guest": 55}}, "-2": {"nearest_atoms_Å": {"N": [2.18, 2.19, 2.2], "Al": [2.85]}, "guest_off_its_site_Å": 0.47, "largest_move_of_a_host_atom_Å": 0.44, "the_cell's_moment_μB": 1, "moment_on_the_guest_μB": 0.68, "highest_filled_orbital": {"eV": 1.13, "percent_on_the_guest": 28}, "lowest_empty_orbital": {"eV": 4.32, "percent_on_the_guest": 47}}, "-3": {"nearest_atoms_Å": {"N": [2.13, 2.17, 2.5], "Al": [2.57]}, "guest_off_its_site_Å": 0.82, "largest_move_of_a_host_atom_Å": 0.54, "the_cell's_moment_μB": 0, "highest_filled_orbital": {"eV": 1.78, "percent_on_the_guest": 38}, "lowest_empty_orbital": {"eV": 5.25, "percent_on_the_guest": 2}}}}}, "structure": {"host": {"relaxed_in": "r²SCAN", "relaxed_by": "our DFT code", "cell": {"a": 11.845, "b": 3.271, "c": 5.736, "beta": 118.34}, "sites": [["Y", "2a", 0, 0, 0], ["Al", "2a", 0.2359, 0, 0.8852], ["Al", "2a", 0.4979, 0, 0.4855], ["Al", "2a", 0.7508, 0, 0.414], ["N", "2a", 0.053, 0, 0.6809], ["N", "2a", 0.3036, 0, 0.2896], ["N", "2a", 0.5731, 0, 0.2669], ["N", "2a", 0.7878, 0, 0.784]], "starting_structure": "an ordered model of a disordered alloy, made by putting other elements into a structure from the Materials Project or the Crystallography Open Database and relaxing it with the learned potential PET-OMat"}, "defect_in_r²SCAN": {"supercell_vectors_Å": [[0.0, -9.812, 0.0], [9.133, 0.0, 5.029], [-8.634, -4.906, 5.067]], "the_16_nearest_atoms_from_the_guest_by_charge_Å": {"+3": [["N", -0.18, 1.27, -1.29], ["N", -0.78, 0.48, 1.79], ["N", 1.13, -1.43, -1.03], ["N", 0.49, 2.33, -1.38], ["Al", -0.03, -2.83, -0.32], ["Al", -1.59, -1.18, 2.13], ["Y", -1.75, -0.89, -2.17], ["Y", 1.3, 0.53, 2.6], ["Al", 2.76, -1.2, 0.08], ["N", 2.92, 0.41, 1.1], ["N", -0.66, -2.78, 1.55], ["N", -1.76, -2.63, -1.04], ["Al", -1.56, 2.16, 2.1], ["Al", 1.21, -1.2, -3.03], ["N", -3.19, -1.11, 1.02], ["Al", -3.6, 0.51, 0.28]], "+2": [["N", -1.7, -0.03, 0.93], ["N", 0.6, 1.95, -0.19], ["N", 0.6, -1.95, -0.19], ["N", -1.54, -0.01, 2.29], ["Al", 0.71, 1.69, -2.2], ["Al", 0.71, -1.71, -2.19], ["Al", 2.28, 1.68, 0.98], ["Al", 2.28, -1.69, 0.97], ["N", 2.32, -0.01, 1.94], ["N", 1.6, -0.01, -2.57], ["Y", -2.3, -1.5, -1.29], ["Y", -2.31, 1.49, -1.3], ["Y", 0.58, -0.01, 3.33], ["Al", -0.52, 3.33, 0.55], ["Al", -0.52, -3.34, 0.56], ["N", -0.98, 1.65, -3.08]], "+1, not settled": [["N", -1.82, 0.01, -0.71], ["N", -0.91, 0.0, 1.9], ["N", 0.91, 1.83, -0.85], ["N", 0.91, -1.83, -0.84], ["N", 2.59, -0.01, 1.17], ["Y", 1.13, -0.01, 2.84], ["Al", 2.6, 1.67, 0.23], ["Al", 2.6, -1.68, 0.23], ["Al", -0.18, 3.31, -0.13], ["Al", -0.18, -3.31, -0.13], ["Al", -1.69, 1.7, 2.3], ["Al", -1.69, -1.71, 2.3], ["Y", -2.02, -1.6, -2.17], ["Y", -2.02, 1.61, -2.17], ["Al", -3.38, 0.0, 0.35], ["Al", 1.09, 1.65, -2.86]], "0": [["N", -1.83, 0.01, -0.73], ["N", -0.92, 0.0, 1.91], ["N", 1.01, -1.83, -0.96], ["N", 1.01, 1.84, -0.96], ["N", 2.65, 0.0, 1.13], ["Y", 1.13, 0.0, 2.77], ["Al", 2.63, -1.66, 0.15], ["Al", 2.63, 1.66, 0.15], ["Al", -1.65, -1.69, 2.26], ["Al", -1.65, 1.7, 2.26], ["Al", -0.1, -3.28, -0.2], ["Al", -0.1, 3.29, -0.2], ["Y", -1.92, -1.58, -2.21], ["Y", -1.93, 1.6, -2.21], ["Al", -3.35, 0.01, 0.32], ["Al", 1.17, 1.65, -2.91]], "-1, not settled": [["N", -1.96, 0.0, -0.67], ["N", -0.84, 0.0, 2.1], ["N", 1.12, -1.85, -0.77], ["N", 1.12, 1.85, -0.77], ["Y", 1.21, 0.0, 2.85], ["N", 2.84, 0.0, 1.34], ["Y", -1.83, -1.6, -2.05], ["Y", -1.83, 1.6, -2.05], ["Al", 2.73, -1.64, 0.34], ["Al", 2.73, 1.64, 0.34], ["Al", -0.01, -3.27, -0.02], ["Al", -0.01, 3.27, -0.02], ["Al", -1.57, -1.66, 2.45], ["Al", -1.57, 1.67, 2.45], ["Al", -3.34, 0.0, 0.48], ["Al", 1.25, -1.65, -2.72]], "-2": [["N", 1.21, -1.4, -1.1], ["N", -1.89, 0.47, -0.92], ["N", -0.82, 0.55, 1.92], ["Al", 0.02, -2.73, -0.25], ["Al", -1.53, -1.13, 2.21], ["Y", 1.27, 0.56, 2.58], ["N", 1.21, 2.47, -1.04], ["Al", 2.76, -1.1, 0.09], ["Y", -1.76, -1.12, -2.28], ["N", 2.92, 0.55, 1.09], ["N", -0.59, -2.76, 1.66], ["Al", -3.28, 0.52, 0.22], ["N", -1.72, -2.78, -0.96], ["Al", 1.31, -1.11, -2.99], ["Al", -1.53, 2.21, 2.21], ["Y", -1.71, 2.09, -2.23]], "-3": [["N", 1.12, -1.29, -1.3], ["N", -0.89, 0.71, 1.86], ["N", -2.04, 0.65, -1.1], ["Al", -0.08, -2.55, -0.35], ["Al", 2.56, -0.88, 0.0], ["Al", -1.6, -0.97, 2.08], ["Y", 1.23, 0.72, 2.43], ["N", 1.11, 2.64, -1.15], ["Y", -1.8, -0.95, -2.38], ["N", -0.74, -2.65, 1.57], ["N", 2.92, 0.78, 0.99], ["N", -1.83, -2.63, -1.06], ["Al", -3.36, 0.69, 0.08], ["Al", 1.21, -0.95, -3.15], ["N", -3.24, -0.98, 1.07], ["Al", -1.63, 2.36, 2.1]]}}}, "notes": {"on all the methods": ["Charges from +3 to −3 were calculated, in a supercell of 72 atoms whose images lie 9.8 Å apart. There, at one mean-value k-point, away from Γ, VASP relaxed 188 defect structures with PBEsol, and then, with r²SCAN, the best at each charge that the defect held. A relaxation stops, often at its first step in the second functional, once it is predicted to gain under 4 meV more in the first or 8 meV in the second (16 after its first step), and that gain is counted. One that runs out of steps may have up to 50 meV left. The size correction (after Kumagai and Oba) uses a static permittivity of 9.7 to 11.6 by axis. Of the structures in PBEsol, 44 began from random distortions on the reported site, at charges of +3, +2, +1, 0, −1, −2 and −3. Where PBEsol left other forms near the best there, the lowest few were relaxed in r²SCAN too. Last, 16 in PBEsol began from the best structure of a nearby charge. That stage found no clearly lower state that is counted. Since the first supercell's size can decide between close structures, one more of them, at a charge of +3, was relaxed in r²SCAN in a larger one too. So was one that came of relaxing a winner's structure at a nearby charge in the first supercell, at a charge of +2. For the charge +3 such a structure lies 0.22 eV (6% of HSE06's gap) below the earlier choice there, and 0.09 eV below it in the first supercell. It takes that one's place in both cells. A structure that was replaced didn't go on to the hybrids, in which it could be the lower. Each of three sites of Al had its own search through the charges. The numbers here are for the site Al3, on which the defect costs least in r²SCAN, to within 0.05 eV, at a charge of 0.", "The levels on the other sites are only for information, and are from r²SCAN's energies in the first supercell, counted from HSE06's valence-band top.", "No charge more positive than +3 was calculated, though it may reach one, so a level may be missing, and the formation energy too high.", "Only the nearest neighbours are listed, so longer bonds may be left out.", "An element's sites are numbered in the order in which the structure lists them.", "Every value leaves out spin–orbit coupling, which in r²SCAN hardly changes the host's gap.", "The host was relaxed with its symmetry kept. On a coarser k-mesh that both codes took, VASP's gap with the supercell's PAW files differs from our DFT code's in HSE06 by −0.021 eV (−0.6%), and in DD-RSH-CAM by −0.032 eV (−0.8%).", "DD-RSH-CAM's share of exact exchange comes from the electronic permittivity in r²SCAN, and wasn't made self-consistent. Fitted to the screening in the random-phase approximation on r²SCAN's bands, its inverse range is 1.39 Å⁻¹.", "The search can still miss a lower structure. In 91 settled defects of a random sample, twelve further random starting structures at each charge that they held lowered the least energy at some Fermi level by over 0.1 eV in 11, in r²SCAN's first supercell. The median of those falls was 0.4 eV (17% of the gap), and the largest 1.9 eV. Counting unstable charges too, 27 of 424 states fell by over 0.1 eV. This record's values include no such further random structures.", "To scale any error here, 0.1 eV is 2.7% of this crystal's gap in HSE06. The tests and other runs of ours that the methods' notes cite mostly used earlier builds of the programs."], "on r²SCAN": ["Aligned by the mean electrostatic potential, HSE06's valence-band top lies 0.67 eV below r²SCAN's, and its conduction-band bottom 0.05 eV above r²SCAN's, whose gap is 2.99 eV with the supercell's settings. Unless it is said below, a deep level stays put while those edges move, so its depth changes by that edge's shift.", "With r²SCAN, VASP also relaxed the states that are stable or nearly so in a larger supercell, of 144 atoms whose images lie 12.4 Å apart, and corrected them likewise. That changed their energies by −0.15 eV at +3, +0.02 eV at +2, −0.02 eV at +1, −0.02 eV at 0, +0.04 eV at −1, +0.03 eV at −2 and +0.05 eV at −3. The results include those changes, while the structures and the relaxation that follows a capture are the first cell's. Any other charge takes the change of the nearest one that was repeated, or of that one's earlier structure where the larger cell chose another. Counting from the valence-band top, and with the structures that the larger cell chose, the first cell alone gave (+3/+2) at 0.38 eV; (+2/+1) at 0.94 eV; (+1/0) at 0.99 eV; (0/−1) at 1.88 eV; (−1/−2) at 2.55 eV; (−2/−3) at 3.27 eV. A still larger cell might move (+3/+2) by up to as much again, either way.", "At a charge of −1, with two unpaired electrons and 56% of the atoms' spin on one Pd, it has 4 N at 2.07 to 2.30 Å, where Al had 4 N at 1.86 to 2.00 Å. At a charge of −2, with one unpaired electron and 57% of the atoms' spin on one Pd, it has 3 N at 2.16 Å, where Al had 4 N at 1.86 to 2.00 Å (of which 1 N is now 2.94 Å away), and lies 0.6 Å off the site. At a charge of 0, with one unpaired electron and 62% of the atoms' spin on one Pd and one N, it has 4 N at 1.98 to 2.31 Å, where Al had 4 N at 1.86 to 2.00 Å. At a charge of +1, with two unpaired electrons and 42% of the atoms' spin on one Pd, it has 4 N at 1.95 to 2.22 Å, where Al had 4 N at 1.86 to 2.00 Å. At a charge of −3, it has 3 N at 2.14 to 2.40 Å and 1 Al at 2.57 Å, where Al had 4 N at 1.86 to 2.00 Å (of which 1 N is now 3.09 Å away), and lies 0.8 Å off the site.", "These energies put the crystal 276 meV per atom above its competing phases of other formulas, so it is taken as level with them, which narrows the chemical potentials' range or fixes them.", "At a charge of −1 the defect can capture a hole from the valence-band top, which frees 1.93 eV. The atoms then move, by 2.6 amu^½ Å in mass-weighted distance, and give 0.53 eV to phonons, so the emission peaks at 1.40 eV. Of that relaxation, 0.19 eV is the correction for the cell's size, mostly for the ions' polarisation beyond it. The motion and its forces are only those within the cell. By the forces that set off that motion, the phonons' mean energy is 57 meV, and so the Huang–Rhys factor is 9.3. That makes the band 0.41 eV wide at half its height in the cold, and 0.46 eV at 300 K. The two states' parabolas cross 0.92 eV up, which is the classical barrier to capture without light. Any error in HSE06's gap passes into these energies. Stiff modes rule the phonons' mean energy, so the Huang–Rhys factor is a lower bound. This isn't the light of a transition within Pd's own d or f shells, which wasn't calculated. The hole is taken from its band's edge, though by this method it first traps itself in this crystal, by perhaps 0.18 eV, which would lower the zero-phonon line by as much. In our tests of an earlier version of this method in GaN, emission peaks were 0.15 to 0.9 eV too low, or 4 to 26% of its gap.", "Where Pd has a partly filled d or f shell, its levels are less sure, since r²SCAN misplaces such a shell. The spin isn't settled, since in the first supercell, with no unpaired electrons the charge of +1 lies only about 0.01 eV higher than with two; and with no unpaired electrons the charge of −1 lies only about 0.01 eV higher than with two.", "N₂ is taken as no richer than at 1000 K and 1 bar, and all else is at 0 K. No growth is in equilibrium with so unstable a crystal. ", "The size correction reaches 1.7 eV in the first supercell, so the energy at a charge of +3 is less sure. The level (+3/+2) lies inside r²SCAN's own valence band, and would leave the gap if it moved with that edge to HSE06's. The charge +1 is stable by only 0.05 eV, which is within this method's error, so it may not be stable at all. Its structure at a charge of +3 and +2 isn't described here, and may differ by bonds that are broken or made. HSE06 often makes so wide a gap too narrow, by a few tenths of an eV or, in the widest, by over 2 eV, so levels may lie further from one edge or both than is given, and one just inside the true gap may be missed. The edges' error also passes into the formation energies of charged states, and of those with a shallow or localised carrier.", "The chemical potentials rest on energies at 0 K in r²SCAN, by our DFT code, of the elements, the host and any competing phases, each relaxed within its symmetry and searched for lower magnetic states in small cells. Those phases were picked from lists of known and predicted crystals by earlier calculations and learned potentials' estimates, so one may have been missed. Unmeasured cells that seem to be only the host with a little of the guest weren't counted."], "on HSE06": ["Our DFT code then relaxed the perfect cell and ten of the defect's structures in HSE06, on the same lattice. The perfect cell's atoms moved by up to 0.01 Å, which gained 0.02 eV, and the defect's structures were given the same moves beforehand. The valence-band top and the gap of 3.73 eV are HSE06's by our DFT code for the crystal's own cell, whose atoms were relaxed likewise, but on a k-mesh and with its symmetry kept. That widened the gap by 0.02 eV.", "At each structure's end our DFT code searched for a lower electronic state, with the net spin free. The atoms were held in that search, so it can miss a state that is lower only once they have moved. For the states that count it found none more than 0.03 eV lower.", "With r²SCAN, VASP also relaxed the states that are stable or nearly so in a larger supercell, of 144 atoms whose images lie 12.4 Å apart, and corrected them likewise. That changed their energies by −0.15 eV at +3, +0.02 eV at +2, −0.02 eV at +1, −0.02 eV at 0, +0.04 eV at −1, +0.03 eV at −2 and +0.05 eV at −3. HSE06 wasn't run in that cell, and its energies at those charges are given the same changes. A still larger cell might move a level by up to as much again, either way. Any other charge takes the change of the nearest one that was repeated, or of that one's earlier structure where the larger cell chose another.", "As the Fermi level rises through the gap, the defect's charge goes from +3 to +2, then 0, then −1, then −2, then −3. (+3/+2) lies 0.58 eV above the valence-band top and 3.15 eV below the conduction-band bottom. (+2/0) lies 0.92 eV above the valence-band top and 2.81 eV below the conduction-band bottom. It takes more than one electron at once (negative U), and there the charge +1 lies 0.13 eV higher. (0/−1) lies 1.71 eV above the valence-band top and 2.02 eV below the conduction-band bottom. (−1/−2) lies 2.38 eV above the valence-band top and 1.35 eV below the conduction-band bottom. (−2/−3) lies 3.27 eV above the valence-band top and 0.46 eV below the conduction-band bottom.", "Counting from the valence-band top, the study from r²SCAN's energies, in HSE06's gap of 3.71 eV on r²SCAN's structure, has (+3/+2) at 0.54 eV; (+2/+1) at 0.91 eV; (+1/0) at 1.00 eV; (0/−1) at 1.93 eV; (−1/−2) at 2.55 eV; (−2/−3) at 3.28 eV.", "At a charge of −1, with two unpaired electrons and 53% of the atoms' spin on one Pd, it has 4 N at 2.08 to 2.27 Å, where Al had 4 N at 1.86 to 2.00 Å. At a charge of 0, with one unpaired electron and 78% of the atoms' spin on one Pd and two N, it has 4 N at 1.96 to 2.28 Å, where Al had 4 N at 1.86 to 2.00 Å. At a charge of −2, with one unpaired electron and 56% of the atoms' spin on one Pd, it has 3 N at 2.15 Å, where Al had 4 N at 1.86 to 2.00 Å (of which 1 N is now 2.90 Å away), and lies 0.5 Å off the site. At a charge of −3, it has 3 N at 2.12 to 2.42 Å and 1 Al at 2.58 Å, where Al had 4 N at 1.86 to 2.00 Å (of which 1 N is now 3.09 Å away), and lies 0.8 Å off the site. At a charge of +2, with one unpaired electron and 47% of the atoms' spin on one N, it has 3 N at 1.92 to 2.04 Å, where Al had 4 N at 1.86 to 2.00 Å (of which 1 N is now 2.75 Å away), and lies 0.8 Å off the site, and one N atom has moved 1.2 Å off its site, and two N have formed a bond of 1.36 Å.", "The defect's own relaxation in HSE06 gained 0.08 eV at +3, 0.03 eV at +2, 0.02 eV at +1, 0.02 eV at 0, 0.02 eV at −1, 0.02 eV at −2 and 0.02 eV at −3.", "At a charge of 0 the defect can capture an electron from the conduction-band bottom, which frees 2.02 eV. The atoms then move, by 2.3 amu^½ Å in mass-weighted distance, and give 0.69 eV to phonons, so the emission peaks at 1.32 eV. Of that relaxation, 0.20 eV is the correction for the cell's size, mostly for the ions' polarisation beyond it. The motion and its forces are only those within the cell. By the forces that set off that motion, the phonons' mean energy is 72 meV, and so the Huang–Rhys factor is 9.6. That makes the band 0.53 eV wide at half its height in the cold, and 0.56 eV at 300 K. The two states' parabolas cross 0.63 eV up, which is the classical barrier to capture without light. Any error in HSE06's gap passes into these energies. Stiff modes rule the phonons' mean energy, so the Huang–Rhys factor is a lower bound. This isn't the light of a transition within Pd's own d or f shells, which wasn't calculated. This hybrid's light, as it's calculated here, wasn't checked against measurement.", "Where Pd has a partly filled d or f shell, its levels are less sure, since its starting structures and spins come from semilocal functionals, and a hybrid too can misplace such a shell.", "HSE06 often makes so wide a gap too narrow, by a few tenths of an eV or, in the widest, by over 2 eV, so levels may lie further from one edge or both than is given, and one just inside the true gap may be missed.", "The search can miss holes that are trapped on separate anions, and the hybrid was given a further start for them only where its notes say so, on one choice of atoms. So a state with several holes may lie lower than any here, by some tenths of an eV or more, which would move or add levels on the valence band's side."], "on DD-RSH-CAM": ["Our DFT code then relaxed the perfect cell and ten of the defect's structures in DD-RSH-CAM, on the same lattice. The perfect cell's atoms moved by up to 0.01 Å, which gained 0.03 eV, and the defect's structures were given the same moves beforehand. The valence-band top and the gap of 4.26 eV are DD-RSH-CAM's by our DFT code for the crystal's own cell, whose atoms were relaxed likewise, but on a k-mesh and with its symmetry kept. That widened the gap by 0.04 eV. DD-RSH-CAM's share of exact exchange falls from 100% at short range to 20% at long range, which is the inverse of the crystal's electronic permittivity, and is half way between at 0.3 Å.", "At each structure's end our DFT code searched for a lower electronic state, with the net spin free. The atoms were held in that search, so it can miss a state that is lower only once they have moved. For the states that count it found none more than 0.03 eV lower.", "With r²SCAN, VASP also relaxed the states that are stable or nearly so in a larger supercell, of 144 atoms whose images lie 12.4 Å apart, and corrected them likewise. That changed their energies by −0.15 eV at +3, +0.02 eV at +2, −0.02 eV at +1, −0.02 eV at 0, +0.04 eV at −1, +0.03 eV at −2 and +0.05 eV at −3. DD-RSH-CAM wasn't run in that cell, and its energies at those charges are given the same changes. A still larger cell might move a level by up to as much again, either way. Any other charge takes the change of the nearest one that was repeated, or of that one's earlier structure where the larger cell chose another.", "As the Fermi level rises through the gap, the defect's charge goes from +3 to +2, then 0, then −1, then −2, then −3. (+3/+2) lies 1.15 eV above the valence-band top and 3.11 eV below the conduction-band bottom. (+2/0) lies 1.34 eV above the valence-band top and 2.92 eV below the conduction-band bottom. It takes more than one electron at once (negative U), and there the charge +1 lies 0.12 eV higher. (0/−1) lies 1.93 eV above the valence-band top and 2.33 eV below the conduction-band bottom. (−1/−2) lies 2.88 eV above the valence-band top and 1.38 eV below the conduction-band bottom. (−2/−3) lies 3.88 eV above the valence-band top and 0.38 eV below the conduction-band bottom.", "Counting from the valence-band top, the study from r²SCAN's energies, in HSE06's gap of 3.7 eV, has (+3/+2) at 0.54 eV; (+2/+1) at 0.91 eV; (+1/0) at 1.00 eV; (0/−1) at 1.93 eV; (−1/−2) at 2.55 eV; (−2/−3) at 3.28 eV. That puts (+3/+2) 3.17 eV, (+2/+1) 2.80 eV, (+1/0) 2.71 eV, (0/−1) 1.78 eV, (−1/−2) 1.16 eV and (−2/−3) 0.43 eV below HSE06's conduction-band bottom.", "At a charge of −1, with two unpaired electrons and 60% of the atoms' spin on one Pd, it has 4 N at 2.11 to 2.27 Å, where Al had 4 N at 1.86 to 2.00 Å. At a charge of 0, with one unpaired electron and 78% of the atoms' spin on one Pd and two N, it has 4 N at 1.96 to 2.28 Å, where Al had 4 N at 1.86 to 2.00 Å. At a charge of −2, with one unpaired electron and 67% of the atoms' spin on one Pd, it has 3 N at 2.19 Å, where Al had 4 N at 1.86 to 2.00 Å (of which 1 N is now 2.86 Å away), and lies 0.5 Å off the site. At a charge of −3, it has 3 N at 2.13 to 2.50 Å and 1 Al at 2.57 Å, where Al had 4 N at 1.86 to 2.00 Å (of which 1 N is now 3.13 Å away), and lies 0.8 Å off the site. At a charge of +2, with one unpaired electron and 57% of the atoms' spin on one N, it has 3 N at 1.94 to 2.04 Å, where Al had 4 N at 1.86 to 2.00 Å (of which 1 N is now 2.77 Å away), and lies 0.8 Å off the site, and one N atom has moved 1.3 Å off its site, and two N have formed a bond of 1.35 Å.", "The defect's own relaxation in DD-RSH-CAM gained 0.19 eV at +3, 0.08 eV at +2, 0.04 eV at +1, 0.03 eV at 0, 0.06 eV at −1, 0.07 eV at −2 and 0.05 eV at −3.", "At a charge of 0 the defect can capture an electron from the conduction-band bottom, which frees 2.33 eV. The atoms then move, by 1.9 amu^½ Å in mass-weighted distance, and give 0.68 eV to phonons, so the emission peaks at 1.65 eV. Of that relaxation, 0.20 eV is the correction for the cell's size, mostly for the ions' polarisation beyond it. The motion and its forces are only those within the cell. By the forces that set off that motion, the phonons' mean energy is 75 meV, and so the Huang–Rhys factor is 9.2. That makes the band 0.53 eV wide at half its height in the cold, and 0.56 eV at 300 K. The two states' parabolas cross 0.99 eV up, which is the classical barrier to capture without light. Any error in DD-RSH-CAM's gap passes into these energies. Stiff modes rule the phonons' mean energy, so the Huang–Rhys factor is a lower bound. This isn't the light of a transition within Pd's own d or f shells, which wasn't calculated. This hybrid's light, as it's calculated here, wasn't checked against measurement.", "Where Pd has a partly filled d or f shell, its levels are less sure, since its starting structures and spins come from semilocal functionals, and a hybrid too can misplace such a shell.", "The search can miss holes that are trapped on separate anions, and the hybrid was given a further start for them only where its notes say so, on one choice of atoms. So a state with several holes may lie lower than any here, by some tenths of an eV or more, which would move or add levels on the valence band's side."]}, "run_times": ["HSE06 single point, with a search for lower states, in our DFT code, 2 runs (72 atoms): 175 to 1,072 s each on 8 vCPUs (AMD EPYC, Intel Xeon).", "HSE06 relaxation, with a search for lower states, in our DFT code, 11 runs (72 atoms): 117 to 1,630 s each on 8 vCPUs (AMD EPYC, Intel Xeon).", "HSE06 band edges of the host in our DFT code (8 atoms): 15 s on 16 vCPUs (AMD EPYC).", "HSE06 relaxation of the host's own cell in our DFT code (8 atoms): 34 s on 8 vCPUs (AMD EPYC).", "HSE06 band edges of the host in our DFT code (8 atoms): 35 s on 8 vCPUs (Intel Xeon).", "DD-RSH-CAM single point, with a search for lower states, in our DFT code, 2 runs (72 atoms): 261 to 714 s each on 8 vCPUs (AMD EPYC).", "DD-RSH-CAM relaxation, with a search for lower states, in our DFT code, 11 runs (72 atoms): 179 to 4,717 s each on 8 vCPUs (AMD EPYC, Intel Xeon).", "DD-RSH-CAM band edges of the host in our DFT code (8 atoms): 25 s on 16 vCPUs (AMD EPYC).", "DD-RSH-CAM relaxation of the host's own cell in our DFT code (8 atoms): 42 s on 8 vCPUs (AMD EPYC).", "DD-RSH-CAM band edges of the host in our DFT code (8 atoms): 39 s on 8 vCPUs (AMD EPYC).", "HSE06 single point of a reference in our DFT code, 2 runs (1 atoms): 12 to 34 s each on 8 vCPUs (AMD EPYC, Intel Xeon).", "r²SCAN single point, with a search for lower states, in our DFT code, 8 runs (72 atoms): 29 to 272 s each on 8 vCPUs (AMD EPYC, Intel Xeon).", "r²SCAN single point of a reference in our DFT code, 2 runs (1 atoms): 3 s each on 8 vCPUs (AMD EPYC).", "G₀W₀ of the host in our DFT code (8 atoms): 34 s on 16 vCPUs (Intel Xeon).", "G₀W₀ of a doped supercell in our DFT code, 2 runs (72 atoms): 42 to 65 s each on 16 vCPUs (AMD EPYC)."]}